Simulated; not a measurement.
{"property": "XPS core-level shifts at a defect", "host": "α-Al₂O₃", "formula": "Al2O3", "space_group": "R-3c", "defect": "Ca on a site of Al next to Ga on a site of Al", "symbol": "Ca_Al–Ga_Al(-1)", "charge": -1, "series": ["Core-level shifts of Ca in α-Al₂O₃", "Core-level shifts of Ga in α-Al₂O₃", "Core-level shifts of the host's atoms around a guest on a site of Al next to Ga on a site of Al in α-Al₂O₃"], "method": "Every value is calculated by DFT, and not measured, in the plane-wave PAW program VASP 6.6.1. The cell has 190 sites, on a lattice from r²SCAN in our DFT code, with one mean-value k-point, a cutoff of 410 eV, a finer grid for the density than usual and the PAW files Al_GW, Ca_sv, Ga_d_GW and O. The start is the lowest state of this charge in an earlier search of many sites, shapes and spins, in r²SCAN and HSE06. Its relaxation is in the meta-GGA r²SCAN, as a closed shell. That state's bonds, charges and core levels are used to choose at most three atoms, within 5.5 Å of the defect. On that structure, r²SCAN, the screened hybrid HSE06 and the GGA PBEsol give each one's binding energy as the difference of two total energies (ΔSCF), without and with a whole core hole. Its electron leaves the cell, the valence electrons relax, and the atoms and the other core electrons are held. The hole has no spin, and there is no spin–orbit coupling. Such an energy holds a constant of the PAW file, so only its shift is given, from a reference in the same supercell. Our own code aligns each cell with the perfect one by its far atoms' core levels, and takes out the potential of a charged defect's images, as Kumagai and Oba's point charges (Phys. Rev. B 89, 195205) in the crystal's calculated static permittivity. Bader charges are from critic2, with the smooth valence density summed in the whole density's basins, so they can differ from all-electron ones. The warm-ups start from neutral atoms' density, which in a charged cell draws a harmless warning from VASP's mixer (BRMIX).", "definitions": "A positive shift is to a higher binding energy. It's that between two peaks of one sample, with one Fermi level, in the limit of few defects. A defect that moves the Fermi level also moves all the peaks together, which isn't counted. A charged defect's own potential is counted, with no screening by free carriers or by a nearby defect of the other sign. The initial-state part is from the Kohn–Sham core level in the ground state, and the screening part is the rest, which is negative where the electrons screen the hole better than at the reference. The final state is the one that an SCF with a closed shell reached, and there are no satellites, widths or intensities. Few atoms lie beside a dilute defect, so a shift doesn't show that its peak could be seen. A small v is a vacancy.", "lab_check": "This method missed its lab check, whose mark was a mean miss of 25%. On 36 shifts of a host's atom with one or two known bonds changed, r²SCAN's mean miss was 0.63 eV, or 56% of the measured shifts' mean size (59% in HSE06 and 52% in PBEsol). Of the 34 that were measured at 0.3 eV or more, it gave 33 the right sign and 1 almost no shift, but it gave the smaller shift of Si–H in silicon the wrong sign. All are lines of O, C, Si, Ge or As, so no metal's line was checked, and none was measured at a lone defect in a bulk crystal. They are of the same bond at a surface, at an interface or in a film, where its strain, screening and charge differ. Our shift was too large in 13 of the 14 where our defect was charged (mostly O–H), and too small in 15 of the 22 where it was neutral. On 6 shifts between two forms of a guest, mostly in heavily doped or implanted samples, r²SCAN's mean miss was 2.55 eV (89%), with every sign right. Most of that miss is from two shifts in SiO₂ between forms of opposite charge, which it made about 2.5 times too large.", "known_error": "In our tests in r²SCAN, a cell about twice as large moved 35 shifts at 16 charged defects by a mean 0.02 eV (1.5% of their mean size) and at most 0.08, and 12 shifts at 6 neutral ones by a mean 0.04 eV (6%) and at most 0.15, at a deep defect in silicon. A cutoff of 600 eV with harder PAW files for the light elements moved 20 shifts by a mean 0.01 eV (0.7%). Like atoms' core levels in the perfect cells differ by up to 0.04 eV, and mostly by under 0.01, so a shift of under 0.1 eV means little. Searching 61 defects again, with three times the random moves, found a lower state at 7 of their 183 stable charges (4%).", "lines": [{"line": "Ca 2p", "atom": "Ca1", "which": "the defect's own Ca", "neighbours_in_r²SCAN": "6 O at 2.08 to 2.29 Å", "Bader_charge_in_r²SCAN_e": 1.5, "against": "the line of Ca_Al(-1) in the same crystal", "shift_eV": {"r²SCAN": 0.03, "HSE06": 0.03, "PBEsol": 0.02}, "agreement_between_methods": "The three methods agree that it's within 0.1 eV of zero. They span 0.01 eV.", "parts_in_r²SCAN_eV": {"initial_state": 0.02, "screening": 0.01}, "alignment_and_images_included_in_r²SCAN_eV": 0.02, "reference_sites_in_r²SCAN": [{"neighbours": "6 O at 2.08 to 2.29 Å", "Bader_charge_e": 1.5}]}, {"line": "Ga 2p", "atom": "Ga2", "which": "the defect's own Ga", "neighbours_in_r²SCAN": "6 O at 1.88 to 2.12 Å", "Bader_charge_in_r²SCAN_e": 1.98, "against": "the line of Ga_Al(0) in the same crystal", "shift_eV": {"r²SCAN": -0.46, "HSE06": -0.46, "PBEsol": -0.45}, "agreement_between_methods": "The three methods agree on the sign. They span 0.01 eV, or 2% of their mean size.", "parts_in_r²SCAN_eV": {"initial_state": -0.45, "screening": -0.01}, "alignment_and_images_included_in_r²SCAN_eV": -0.32, "reference_sites_in_r²SCAN": [{"neighbours": "6 O at 1.90 to 2.05 Å", "Bader_charge_e": 1.98}]}, {"line": "O 1s", "atom": "O3", "which": "the O whose bonds the defect changes most, or one of several such, which is on or near a site of its own, 1.9 Å from the nearest part of the defect", "neighbours_in_r²SCAN": "2 Al at 1.80 to 1.90 Å, 1 Ga at 1.88 Å and 1 Ca at 2.28 Å", "Bader_charge_in_r²SCAN_e": -1.53, "against": "the line of O in the perfect crystal", "shift_eV": {"r²SCAN": -0.92, "HSE06": -0.89, "PBEsol": -0.89}, "agreement_between_methods": "The three methods agree on the sign. They span 0.03 eV, or 3% of their mean size.", "parts_in_r²SCAN_eV": {"initial_state": -0.74, "screening": -0.18}, "alignment_and_images_included_in_r²SCAN_eV": -0.31, "reference_sites_in_r²SCAN": [{"neighbours": "4 Al at 1.86 to 1.97 Å", "Bader_charge_e": -1.68}]}], "structure_in_r²SCAN": {"shape": "One Ca lies on a 6-fold site of Al, with 6 O at 2.08 to 2.29 Å. One Ga lies on a 6-fold site of Al, with 6 O at 1.88 to 2.12 Å. Those two atoms are 2.87 Å apart.", "largest_force_eV_per_Å": 0.03, "nearest_and_most_shifted_atoms": {"columns": "atom, x, y and z (Å from the defect's middle), Bader charge (e), and initial-state shift (eV; Al 2p, Ca 2p, Ga 2p and O 1s) from its own site in the perfect crystal, or for one of the defect's own atoms from its reference", "rows": ["Ca1 0.007 -1.376 0.408 +1.50 +0.02", "Ga2 -0.006 1.376 -0.408 +1.98 -0.45", "O3 0.778 -0.078 -1.307 -1.53 -0.74", "O4 0.963 2.811 -1.197 -1.58 -0.09", "O5 -1.731 1.502 -1.207 -1.58 -0.14", "O6 -0.880 0.381 1.075 -1.55 -1.13", "O7 1.495 1.381 1.017 -1.62 -0.32", "O8 -1.097 -3.019 1.035 -1.63 -1.16", "O9 1.984 -1.501 1.032 -1.63 -1.17", "O10 -0.742 2.762 1.011 -1.62 -0.65", "O11 -1.538 -1.418 -1.278 -1.65 -0.97", "O12 0.817 -2.699 -1.281 -1.65 -1.01", "Al13 -0.031 1.427 2.312 +2.52 -0.52", "Al14 -2.376 2.763 0.161 +2.52 -0.27", "Al15 2.394 2.745 0.150 +2.52 -0.24", "Al16 0.011 -1.389 -2.452 +2.52 -0.60", "O17 3.936 -2.814 0.971 -1.68 -0.61"]}, "references": {"Ca_Al(-1)": "One Ca lies on a 6-fold site of Al, with 6 O at 2.08 to 2.29 Å.", "Ga_Al(0)": "One Ga lies on a 6-fold site of Al, with 6 O at 1.90 to 2.05 Å."}, "primitive_cell_Å": ["-4.7596 0.0000 0.0000", "2.3798 -4.1219 0.0000", "-2.3798 1.3740 4.3321"], "supercell_matrix": [[-2, -3, -1], [0, 2, -1], [3, 0, -1]], "nearest_image_Å": 12.7}, "run_times": ["r²SCAN relaxation in VASP, with core levels and a triplet's single point, 3 runs (190 atoms): 518 to 1,213 s each on 16 vCPUs (AMD EPYC, Intel Xeon).", "r²SCAN relaxation of the perfect cell in VASP, with core levels (190 atoms): 185 s on 16 vCPUs (Intel Xeon).", "r²SCAN single point in VASP, and its Bader charges in critic2, 4 runs (190 atoms): 413 to 494 s each on 16 vCPUs (AMD EPYC).", "r²SCAN single points without a core hole and with each, in VASP, from a semilocal warm-up, 4 runs (190 atoms): 357 to 1,313 s each on 16 vCPUs (AMD EPYC, Intel Xeon).", "HSE06 single point without a core hole, in VASP, from a semilocal warm-up, 4 runs (190 atoms): 898 to 1,504 s each on 16 vCPUs (AMD EPYC).", "HSE06 single point with a core hole, in VASP, from a semilocal warm-up, 6 runs (190 atoms): 788 to 1,823 s each on 16 vCPUs (AMD EPYC, Intel Xeon).", "PBEsol single points without a core hole and with each, in VASP, from a semilocal warm-up, 4 runs (190 atoms): 316 to 673 s each on 16 vCPUs (AMD EPYC, Intel Xeon).", "PBEsol single point without a core hole, in VASP, from a semilocal warm-up (190 atoms): 137 s on 16 vCPUs (AMD EPYC)."]}